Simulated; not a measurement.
{"formula": "SrSeO3", "space_group": "P2_1/m", "property": "point defect", "of": {"defect": "F on O's site", "site": ["O", "2e", 0.8275, 0.25, 0.8899]}, "method": {"name": "DD-RSH-CAM supercell at one k-point, with the atoms held where r²SCAN left them after a search in PBEsol, and corrected for its size", "program": "VASP 6.6.1, with our DFT code for the band gap and the permittivities, and pydefect 0.10.1 for the correction", "known_error": "Seventeen donors' levels were 0.19 eV from measured ones on average, but the six deeper than 0.1 eV were 0.4 off and the worst 1.7."}, "notes": ["Charges from +1 to −1 were calculated, in a supercell of 60 atoms whose images lie 10.5 Å apart. There, at one mean-value k-point, away from Γ, VASP relaxed twelve defect structures with PBEsol, and then, with r²SCAN, the best at each charge that the defect held. A relaxation stops, often at its first step in the second functional, once it is predicted to gain under 4 meV more in the first or 8 meV in the second, and that gain is counted. One that runs out of steps may have up to 50 meV left. The size correction (after Kumagai and Oba) uses a static permittivity of 7.7 to 18.5 by axis. Of two sites it is on the one that is lowest at a charge of +1, by 0.27 eV in PBEsol. Its other charges were started only there, and on another site its levels may differ.", "Only the nearest neighbours are listed, so longer bonds may be left out.", "In our tests on nine oxides of Zn, Cd or main-group metals, DD-RSH-CAM's gap was always wider than the measured one, by 0.7 eV on average. So this gap may be too wide, and levels may lie nearer one edge or both than is given.", "The remaining notes are on the crystal's structure and ground state.", "The gap in r²SCAN is typically 20 to 30% too narrow, by our tests."], "caution": "Some of these results are doubtful; see the notes after them.", "values": {"host_band_gap_eV": 6.79, "stable_charges": [1, 0, -1], "transition_levels": [{"charges": "+1/0", "above_valence_band_eV": 3.72, "below_conduction_band_eV": 3.07}, {"charges": "0/-1", "above_valence_band_eV": 3.97, "below_conduction_band_eV": 2.82}]}, "structure": {"cell": {"a": 4.469, "b": 5.476, "c": 6.55, "beta": 107.23}, "sites": [["Sr", "2e", 0.1563, 0.25, 0.2997], ["Se", "2e", 0.4326, 0.25, 0.8422], ["O", "2e", 0.8275, 0.25, 0.8899], ["O", "4f", 0.3222, 0.0103, 0.6708]], "relaxed_in": "r²SCAN", "starting_structure": "a measured one from the Crystallography Open Database"}, "ground_state": {"method": "r²SCAN", "program": "our DFT code", "energy_above_hull_meV_per_atom": 0, "magnetic_order": "none"}, "notes_on_the_results": {"notes": ["VASP then ran DD-RSH-CAM on three of the defect's structures and on the perfect cell, with the atoms held. Those are the states that were stable in r²SCAN or might become so, and the hybrid hasn't tested any other charge. The valence-band top is the perfect cell's highest level, moved by r²SCAN's step from its k-point to the true top, and the gap of 6.8 eV is DD-RSH-CAM's by our DFT code. DD-RSH-CAM's share of exact exchange falls from 100% at short range to 31% at long range, which is the inverse of the crystal's electronic permittivity, and is half way between at 0.3 Å.", "As the Fermi level rises through the gap, the defect's charge goes from +1 to 0, then −1. (+1/0) lies 3.72 eV above the valence-band top and 3.07 eV below the conduction-band bottom. (0/−1) lies 3.97 eV above the valence-band top and 2.82 eV below the conduction-band bottom.", "Counting from the valence-band top, the study from r²SCAN's energies, in HSE06's gap of 5.1 eV, has (+1/0) at 2.70 eV; (0/−1) at 2.91 eV. That puts (+1/0) 2.45 eV and (0/−1) 2.24 eV below HSE06's conduction-band bottom.", "At a charge of +1, it has 1 Se at 2.00 Å and 2 Sr at 2.65 to 2.91 Å, where O had 1 Se at 1.70 Å and 2 Sr at 2.65 to 3.02 Å. At a charge of 0, with one unpaired electron and 58% of the atoms' spin on one Se, it has 2 Sr at 2.44 Å, 2 Se at 2.47 to 2.57 Å and 3 O at 2.79 to 2.89 Å, where O had 1 Se at 1.70 Å, 1 O at 2.64 Å and 1 Sr at 2.65 Å, and lies 0.9 Å off the site. At a charge of −1, it has 2 Sr at 2.37 to 2.44 Å, 3 Se at 2.44 to 2.86 Å and 1 O at 2.53 Å, where O had 2 Se at 1.70 to 2.81 Å, and lies 1.3 Å off the site.", "At a charge of −1, DD-RSH-CAM leaves a force of 2.1 eV/Å, net of any in the perfect cell, on an atom, so that state might gain up to some tenths of an eV by relaxing."]}, "run_times": {"this_property": ["Our DFT code, r²SCAN DFPT permittivity and Born charges with their ground state (10 atoms, 60 k-points, further k-points of its own for the field's response): 10 s on 16 vCPUs (AMD EPYC).", "Our DFT code, RPA@r²SCAN dielectric matrix at one q-point with its ground state (10 atoms, 4 k-points, 639 empty bands, 150 eV screening cutoff): 9 s on 16 vCPUs (AMD EPYC).", "Our DFT code, DD-RSH-CAM single point (10 atoms, 36 k-points): 29 s on 16 vCPUs (AMD EPYC).", "Our DFT code, DD-RSH-CAM's screened stand-in single point with band energies (10 atoms, 36 k-points, bands at 2 k-points): 39 s on 16 vCPUs (AMD EPYC).", "Our DFT code, r²SCAN single point (10 atoms, 60 k-points): 7 s on 4 vCPUs (AMD EPYC).", "Our DFT code, HSE06 single point with band energies (10 atoms, 36 k-points, bands at 2 k-points): 23 s on 16 vCPUs (AMD EPYC).", "Our DFT code, r²SCAN single point with band energies (10 atoms, 144 k-points, bands at 4 k-points): 6 s on 4 vCPUs (AMD EPYC).", "Our DFT code, r²SCAN DFPT Γ-point phonons, permittivity and Born charges with their ground state (10 atoms, 60 k-points, further k-points of its own for the field's response): 18 s on 16 vCPUs (AMD EPYC).", "pydefect, finite-size charge corrections, 13 runs: 2 to 3 s each on 4 vCPUs, summing to 27 s.", "Its runs, timed or not, include those on the perfect crystal, and the semilocal search for the defect's structures."]}}